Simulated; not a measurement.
{"formula": "Sr2CoUO6", "space_group": "P2_1/c", "property": "magnetic ordering temperature, exchange couplings and magnons", "method": {"name": "r²SCAN+U (U = 2.3 eV on Co and 1 eV on uranium) fit to collinear orders' energies, with a classical Monte Carlo", "program": "The DFT code and UppASD 6.0.2", "known_error": "On oxides and fluorides with a U it was mostly too low, and came within a quarter of the measured ordering temperature for 7 of 9 in our first test but only 1 of 11 in a second, where it gave 0.1 to 2 times the measured one, and it was far too high for a ferromagnetic iodide."}, "notes": ["These values belong to the calculated collinear order, which may well not be the real one, and another order would have others.", "The couplings are from the energies of collinear orders, with the relaxed crystal held. 17 runs were made, in cells of up to 40 atoms. The k-meshes have 16 to 36 points.", "The model leaves out anisotropy, which can hold a collinear order against a small gain.", "The Curie–Weiss temperature is much rougher than an ordering temperature, and can have the wrong sign where couplings compete.", "A coupling's neighbours are the number of such pairs that an atom of its first site has, on average.", "With the same couplings, quantum spins S would have mean-field and Curie–Weiss temperatures (S + 1)/S times as large as these classical ones.", "With a U the couplings and magnons may still be too strong. Classical spins order too low, which can hide that in the temperature.", "The values leave out spin–orbit coupling.", "The remaining notes are on the crystal's structure and ground state.", "In our tests on oxides, the gap in r²SCAN with a U missed measured ones by 0.5 eV on average, and was about as often too wide as too narrow.", "With spin–orbit coupling a gap in r²SCAN+U is usually too narrow, so it needn't be nearer the real one than the gap without.", "r²SCAN+U can choose the wrong magnetic order, or give one to a crystal that really has none."], "caution": "Some of these results are doubtful; see the notes after them.", "values": {"neel_temperature_K": null, "mean_field_temperature_K": null, "curie_weiss_temperature_K": 16, "model_keeps_the_order": false, "magnon_bandwidth_meV": null, "mean_spins_with_what_they_induce_μB": {"Co": 3.0}, "chief_couplings": [{"pair": "Co–Co", "distance_Å": 5.79, "neighbours": 4, "spins": "opposed", "J_meV": -0.04}, {"pair": "Co–Co", "distance_Å": 5.79, "neighbours": 2, "spins": "parallel", "J_meV": 0.01}, {"pair": "Co–Co", "distance_Å": 5.81, "neighbours": 4, "spins": "opposed", "J_meV": -0.12}, {"pair": "Co–Co", "distance_Å": 5.84, "neighbours": 2, "spins": "parallel", "J_meV": -0.23}, {"pair": "Co–Co", "distance_Å": 8.18, "neighbours": 2, "spins": "parallel", "J_meV": 0.89}, {"pair": "Co–Co", "distance_Å": 8.22, "neighbours": 2, "spins": "parallel", "J_meV": 1.77}]}, "structure": {"cell": {"a": 5.793, "b": 5.839, "c": 10.008, "beta": 125.15}, "sites": [["Sr", "4e", 0.2402, 0.0365, 0.7486], ["Co", "2a", 0, 0, 0], ["U", "2d", 0.5, 0, 0.5], ["O", "4e", 0.1773, 0.2111, 0.4618], ["O", "4e", 0.2476, 0.7164, 0.4578], ["O", "4e", 0.3285, 0.0203, 0.252]], "relaxed_in": "r²SCAN+U (U = 2.3 eV on Co and 1 eV on uranium)", "starting_structure": "a calculated one from the Materials Project"}, "ground_state": {"method": "r²SCAN+U", "program": "dft", "energy_above_hull_meV_per_atom": 12, "magnetic_order": "antiferromagnetic"}, "notes_on_the_results": {"notes": ["They are fitted to E = −Σ J e·e over pairs of unit vectors, so a positive J favours parallel spins. There are 6 couplings, out to 8.2 Å, which take in those of longer bonds. The fit misses the energies by 0.01 meV per spin, where those energies span 6.0 meV per spin.", "All of one atom's couplings add up to: Co +5.54 meV. In such a sum each counts as positive where it favours this order. In the model, parallel spins lie 0.65 meV per spin above this order, with the structure held.", "Cooled in UppASD, the model ends in a spiral or canted state, 0.11 meV per spin below this order. That gain is 3.8% of the cooled state's energy. In that state the Co–Co pairs at 5.81 Å that are opposed in this order have a mean cosine of 0.00, and the Co–Co pairs at 5.84 Å that are parallel in this order have a mean cosine of −1.00.", "In a classical Monte Carlo (UppASD) the cooled state orders at 14 K, against 22 K in mean field. Since that state isn't the collinear order that was calculated, neither of its temperatures is given as a value. The order's stiffness depends on distant couplings, which stand in for all longer ones, so the Monte Carlo's figure is rough."]}, "run_times": {"this_property": ["r²SCAN+U single point, 16 runs (spin-polarised): from 22 s (20 atoms, 36 k-points) to 85 s (40 atoms, 16 k-points) on 16 vCPUs (AMD EPYC), summing to 13 min.", "r²SCAN+U single point (20 atoms, 36 k-points, spin-polarised): 43 s on 4 vCPUs (AMD EPYC).", "UppASD, classical Heisenberg Monte Carlo temperature scan with the model's ground state (2 spins and 16 couplings per cell, supercells of some thousands of spins): 20 s on 16 vCPUs (Intel Xeon).", "Together these used 3.6 vCPU-hours."]}}